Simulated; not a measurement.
{"series": "on hydroxylated α-Al₂O₃(0001), with 15.3 bridging OH per nm²: first AlL₃ binds at O–H and loses L as HL; then the grafted group loses L as HL to another O–H; and in this step the grafted group loses L as HL to another O–H", "what_changes": "the ligand L", "about": "These values are gathered from the members' own records, and the series may have further members that aren't given here. A pair of members is compared in the methods that have both. The methods disagree on it if two put it in opposite orders, each by more than any stated margin, and it's otherwise too close to tell if one is within that margin. Signs are counted likewise. A percentage is null where the mean size is within the margin. Agreement between methods doesn't show that they're right.", "quantities": [{"quantity": "the barrier from the lowest earlier minimum on the surface to the saddle, in eV", "methods_and_checks": ["Plane-wave PAW DFT on slabs in the DFT code, with no zero-point terms. A learned potential proposed the structures, r²SCAN+rVV10 converged them, and any other method is a single point on those. This sort of step missed our check against measurements. Against 4 measured apparent activation energies, of silanes with silica's OH and of water with Al–CH₃, with zero-point terms added, r²SCAN+rVV10 was off by 0.27 eV on average (31% of their mean size), and too low in 2. On the same structures the error was 0.26 eV (30%) in HSE06-D3(BJ), 0.28 eV (33%) in rev-vdW-DF2, 0.48 eV (56%) in RPBE. Of 5 differences over 0.3 eV between those cases, r²SCAN+rVV10 had the right sign in 3, and was off by 0.45 eV (55%) on average. One reference was measured in supercritical CO₂, and one is our slope through two measured rates. No barrier of a metal precursor, or on a nitride, was checked. As a rough test of energies, one molecule's ligand exchanges in r²SCAN+rVV10 released this share of a whole cycle's measured heat, which includes the film's condensation: 72% for Al₂O₃. RPBE has no dispersion term, so can put a state that dispersion binds, as it does a large adsorbed molecule, far too high. The methods' agreement is therefore also counted without it."], "members": [{"member": "Cl", "note": "Only a part of the step has a saddle."}, {"member": "Et", "r²SCAN+rVV10": 1.04, "HSE06-D3(BJ)": 1.09, "rev-vdW-DF2": 1.02, "RPBE": 1.11, "ωB97M-V": 1.21}, {"member": "Me", "r²SCAN+rVV10": 1.04, "HSE06-D3(BJ)": 1.08, "rev-vdW-DF2": 1.02, "RPBE": 1.13, "ωB97M-V": 1.23}], "agreement": {"margin": 0.03, "all methods but RPBE": {"on_each_member's_sign": {"agree": 2, "disagree": 0}, "on_each_pair's_order": {"agree": 0, "disagree": 0, "too_close_to_tell": 1}}, "all methods": {"on_each_member's_sign": {"agree": 2, "disagree": 0}, "on_each_pair's_order": {"agree": 0, "disagree": 0, "too_close_to_tell": 1}}, "HSE06-D3(BJ) against r²SCAN+rVV10": {"on_each_member's_sign": {"agree": 2, "disagree": 0}, "on_each_pair's_order": {"agree": 0, "disagree": 0, "too_close_to_tell": 1}, "mean_difference": 0.045, "mean_absolute_difference_as_percent_of_the_mean_size": 4.3, "mean_absolute_difference_in_changes_between_members_as_percent_of_their_mean_size": null}, "rev-vdW-DF2 against r²SCAN+rVV10": {"on_each_member's_sign": {"agree": 2, "disagree": 0}, "on_each_pair's_order": {"agree": 0, "disagree": 0, "too_close_to_tell": 1}, "mean_difference": -0.02, "mean_absolute_difference_as_percent_of_the_mean_size": 1.9, "mean_absolute_difference_in_changes_between_members_as_percent_of_their_mean_size": null}, "ωB97M-V against r²SCAN+rVV10": {"on_each_member's_sign": {"agree": 2, "disagree": 0}, "on_each_pair's_order": {"agree": 0, "disagree": 0, "too_close_to_tell": 1}, "mean_difference": 0.18, "mean_absolute_difference_as_percent_of_the_mean_size": 17.3, "mean_absolute_difference_in_changes_between_members_as_percent_of_their_mean_size": null}, "RPBE against r²SCAN+rVV10": {"on_each_member's_sign": {"agree": 2, "disagree": 0}, "on_each_pair's_order": {"agree": 0, "disagree": 0, "too_close_to_tell": 1}, "mean_difference": 0.08, "mean_absolute_difference_as_percent_of_the_mean_size": 7.7, "mean_absolute_difference_in_changes_between_members_as_percent_of_their_mean_size": null}}}, {"quantity": "the largest rise on the whole way from the reactants to the products, any desorption included, in eV", "methods_and_checks": ["Plane-wave PAW DFT on slabs in the DFT code, with no zero-point terms. A learned potential proposed the structures, r²SCAN+rVV10 converged them, and any other method is a single point on those. This sort of step missed our check against measurements. Against 4 measured apparent activation energies, of silanes with silica's OH and of water with Al–CH₃, with zero-point terms added, r²SCAN+rVV10 was off by 0.27 eV on average (31% of their mean size), and too low in 2. On the same structures the error was 0.26 eV (30%) in HSE06-D3(BJ), 0.28 eV (33%) in rev-vdW-DF2, 0.48 eV (56%) in RPBE. Of 5 differences over 0.3 eV between those cases, r²SCAN+rVV10 had the right sign in 3, and was off by 0.45 eV (55%) on average. One reference was measured in supercritical CO₂, and one is our slope through two measured rates. No barrier of a metal precursor, or on a nitride, was checked. As a rough test of energies, one molecule's ligand exchanges in r²SCAN+rVV10 released this share of a whole cycle's measured heat, which includes the film's condensation: 72% for Al₂O₃. RPBE has no dispersion term, so can put a state that dispersion binds, as it does a large adsorbed molecule, far too high. The methods' agreement is therefore also counted without it."], "members": [{"member": "Cl", "r²SCAN+rVV10": 2.16, "HSE06-D3(BJ)": 2.08, "rev-vdW-DF2": 2.0, "RPBE": 1.66, "ωB97M-V": 2.11}, {"member": "Et", "r²SCAN+rVV10": 1.04, "HSE06-D3(BJ)": 1.09, "rev-vdW-DF2": 1.02, "RPBE": 1.11, "ωB97M-V": 1.21}, {"member": "Me", "r²SCAN+rVV10": 1.04, "HSE06-D3(BJ)": 1.08, "rev-vdW-DF2": 1.02, "RPBE": 1.13, "ωB97M-V": 1.23}], "agreement": {"margin": 0.03, "all methods but RPBE": {"on_each_member's_sign": {"agree": 3, "disagree": 0}, "on_each_pair's_order": {"agree": 2, "disagree": 0, "too_close_to_tell": 1}}, "all methods": {"on_each_member's_sign": {"agree": 3, "disagree": 0}, "on_each_pair's_order": {"agree": 2, "disagree": 0, "too_close_to_tell": 1}}, "HSE06-D3(BJ) against r²SCAN+rVV10": {"on_each_member's_sign": {"agree": 3, "disagree": 0}, "on_each_pair's_order": {"agree": 2, "disagree": 0, "too_close_to_tell": 1}, "mean_difference": 0.00333, "mean_absolute_difference_as_percent_of_the_mean_size": 4.0, "mean_absolute_difference_in_changes_between_members_as_percent_of_their_mean_size": 11.6}, "rev-vdW-DF2 against r²SCAN+rVV10": {"on_each_member's_sign": {"agree": 3, "disagree": 0}, "on_each_pair's_order": {"agree": 2, "disagree": 0, "too_close_to_tell": 1}, "mean_difference": -0.0667, "mean_absolute_difference_as_percent_of_the_mean_size": 4.7, "mean_absolute_difference_in_changes_between_members_as_percent_of_their_mean_size": 12.5}, "ωB97M-V against r²SCAN+rVV10": {"on_each_member's_sign": {"agree": 3, "disagree": 0}, "on_each_pair's_order": {"agree": 2, "disagree": 0, "too_close_to_tell": 1}, "mean_difference": 0.103, "mean_absolute_difference_as_percent_of_the_mean_size": 9.7, "mean_absolute_difference_in_changes_between_members_as_percent_of_their_mean_size": 21.4}, "RPBE against r²SCAN+rVV10": {"on_each_member's_sign": {"agree": 3, "disagree": 0}, "on_each_pair's_order": {"agree": 2, "disagree": 0, "too_close_to_tell": 1}, "mean_difference": -0.113, "mean_absolute_difference_as_percent_of_the_mean_size": 15.6, "mean_absolute_difference_in_changes_between_members_as_percent_of_their_mean_size": 52.7}}}, {"quantity": "the reaction energy, in eV", "methods_and_checks": ["Plane-wave PAW DFT on slabs in the DFT code, with no zero-point terms. A learned potential proposed the structures, r²SCAN+rVV10 converged them, and any other method is a single point on those. This sort of step missed our check against measurements. Against 4 measured apparent activation energies, of silanes with silica's OH and of water with Al–CH₃, with zero-point terms added, r²SCAN+rVV10 was off by 0.27 eV on average (31% of their mean size), and too low in 2. On the same structures the error was 0.26 eV (30%) in HSE06-D3(BJ), 0.28 eV (33%) in rev-vdW-DF2, 0.48 eV (56%) in RPBE. Of 5 differences over 0.3 eV between those cases, r²SCAN+rVV10 had the right sign in 3, and was off by 0.45 eV (55%) on average. One reference was measured in supercritical CO₂, and one is our slope through two measured rates. No barrier of a metal precursor, or on a nitride, was checked. As a rough test of energies, one molecule's ligand exchanges in r²SCAN+rVV10 released this share of a whole cycle's measured heat, which includes the film's condensation: 72% for Al₂O₃. RPBE has no dispersion term, so can put a state that dispersion binds, as it does a large adsorbed molecule, far too high. The methods' agreement is therefore also counted without it."], "members": [{"member": "Cl", "r²SCAN+rVV10": 2.16, "HSE06-D3(BJ)": 2.08, "rev-vdW-DF2": 2.0, "RPBE": 1.66, "ωB97M-V": 2.11}, {"member": "Et", "r²SCAN+rVV10": -0.03, "HSE06-D3(BJ)": -0.06, "rev-vdW-DF2": -0.07, "RPBE": -0.52, "ωB97M-V": -0.01}, {"member": "Me", "r²SCAN+rVV10": -0.01, "HSE06-D3(BJ)": -0.06, "rev-vdW-DF2": -0.04, "RPBE": -0.34, "ωB97M-V": 0.0}], "agreement": {"margin": 0.03, "all methods but RPBE": {"on_each_member's_sign": {"agree": 1, "disagree": 0, "too_close_to_tell": 2}, "on_each_pair's_order": {"agree": 2, "disagree": 0, "too_close_to_tell": 1}}, "all methods": {"on_each_member's_sign": {"agree": 1, "disagree": 0, "too_close_to_tell": 2}, "on_each_pair's_order": {"agree": 2, "disagree": 0, "too_close_to_tell": 1}}, "HSE06-D3(BJ) against r²SCAN+rVV10": {"on_each_member's_sign": {"agree": 1, "disagree": 0, "too_close_to_tell": 2}, "on_each_pair's_order": {"agree": 2, "disagree": 0, "too_close_to_tell": 1}, "mean_difference": -0.0533, "mean_absolute_difference_as_percent_of_the_mean_size": 7.3, "mean_absolute_difference_in_changes_between_members_as_percent_of_their_mean_size": 2.3}, "rev-vdW-DF2 against r²SCAN+rVV10": {"on_each_member's_sign": {"agree": 1, "disagree": 0, "too_close_to_tell": 2}, "on_each_pair's_order": {"agree": 2, "disagree": 0, "too_close_to_tell": 1}, "mean_difference": -0.0767, "mean_absolute_difference_as_percent_of_the_mean_size": 10.5, "mean_absolute_difference_in_changes_between_members_as_percent_of_their_mean_size": 5.9}, "ωB97M-V against r²SCAN+rVV10": {"on_each_member's_sign": {"agree": 1, "disagree": 0, "too_close_to_tell": 2}, "on_each_pair's_order": {"agree": 2, "disagree": 0, "too_close_to_tell": 1}, "mean_difference": -0.00667, "mean_absolute_difference_as_percent_of_the_mean_size": 3.6, "mean_absolute_difference_in_changes_between_members_as_percent_of_their_mean_size": 3.2}, "RPBE against r²SCAN+rVV10": {"on_each_member's_sign": {"agree": 1, "disagree": 0, "too_close_to_tell": 2}, "on_each_pair's_order": {"agree": 2, "disagree": 0, "too_close_to_tell": 1}, "mean_difference": -0.44, "mean_absolute_difference_as_percent_of_the_mean_size": 60.0, "mean_absolute_difference_in_changes_between_members_as_percent_of_their_mean_size": 7.8}}}]}